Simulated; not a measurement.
{"formula": "La4GaBiO", "space_group": "Cmcm", "property": "orbital make-up of the electronic states", "method": {"name": "r²SCAN+rVV10, with Löwdin's projections of the states", "program": "our DFT code", "known_error": "In our tests on 61 crystals, our DFT code and VASP agreed within 0.05 eV on a centre and 1 point on a share nine times in ten, but another choice of orbitals often changes a share by 10 to 60% of itself, and typically moves a centre by 0.1 eV, or by 0.3 for an early metal's d and 0.7 for a metal's p."}, "notes": ["Our DFT code projects the states on free atoms' orbitals, made orthogonal by Löwdin's method, and our own script averages over energy, so counts and shares are approximate.", "A shell's centre is the mean energy of the middle 80% of its filled states, over all its element's atoms, and its marks are the means around their 10% and 90% points. Its count includes its share of the bonds, so a formally empty shell has one too.", "What a shell has below the lowest energy that is counted, as in the 2s bands of N, O and F, is left out, so its count can be short.", "Energies are from the Fermi level, and states are counted down to −12 eV, or −17 for Ga 4s and Bi 6s. A shell may have gaps between its marks, so its centre is a mean and needn't be a level. Weight in a distant band can pull a mark far out, and the centre too.", "Densities of states are of both spins, and are converged to about 5%, except beside narrow peaks and in dips. Those at the Fermi level are averaged over about 0.1 eV, so beside a steep edge they take in its tail.", "The rest of the states lies in shells that aren't named, such as most elements' outer s, or in no orbital, as between the atoms. Most metals' empty p shells aren't projected on, so their neighbours' counts and shares take in part of that weight.", "The d shell of La is wide enough to take in part of the neighbours' states, so its weight in the filled states and at the Fermi level can be too high.", "The f shell of La is empty in the free atom, so its count is mixed in from other states, and its weight in the filled states and at the Fermi level depends much on the projection.", "These states are calculated without spin–orbit coupling, which would split Bi 6p.", "The remaining notes are on the crystal's structure and ground state.", "r²SCAN+rVV10 can give a metal moments that are too large, or that the real one lacks, and can choose the wrong order."], "caution": "The crystal's structure or ground state is in some doubt; see the notes after the results.", "values": {"filled_shells": {"La 5d": {"electrons_per_atom": 1.9, "centre_eV": -1.97, "lower_mark_eV": -5.9, "upper_mark_eV": -0.3}, "La 4f": {"electrons_per_atom": 0.2, "centre_eV": -2.12, "lower_mark_eV": -5.4, "upper_mark_eV": -0.2}, "Ga 4s": {"electrons_per_atom": 1.3, "centre_eV": -5.69, "lower_mark_eV": -6.1, "upper_mark_eV": -4.8}, "Ga 4p": {"electrons_per_atom": 2.3, "centre_eV": -1.07, "lower_mark_eV": -2.1, "upper_mark_eV": -0.4}, "Bi 6s": {"electrons_per_atom": 1.6, "centre_eV": -10.94, "lower_mark_eV": -11.1, "upper_mark_eV": -10.8}, "Bi 6p": {"electrons_per_atom": 3.6, "centre_eV": -2.52, "lower_mark_eV": -3.2, "upper_mark_eV": -1.7}, "O 2p": {"electrons_per_atom": 4.6, "centre_eV": -5.25, "lower_mark_eV": -6.0, "upper_mark_eV": -4.3}}, "states_at_the_fermi_level_per_eV_per_atom": 0.65, "mean_states_per_eV_per_atom_in_ranges_from_the_fermi_level": {"−1.5 to 0 eV": 0.68, "−0.3 to 0 eV": 0.59, "0 to 0.3 eV": 0.81, "0 to 1.5 eV": 1.05}, "shares_at_the_fermi_level_percent": {"La 5d": 70, "Ga 4p": 12, "La 4f": 9, "Bi 6p": 2, "O 2p": 1, "the rest": 6}, "states_at_the_fermi_level_per_eV_per_atom_of_its_element": {"La 5d": 0.8, "La 4f": 0.1, "Ga 4s": 0.017, "Ga 4p": 0.55, "Bi 6s": 0.006, "Bi 6p": 0.081, "O 2p": 0.052}}, "structure": {"cell": {"a": 6.726, "b": 17.915, "c": 6.695}, "sites": [["La", "4c", 0, 0.0576, 0.25], ["La", "4c", 0, 0.4224, 0.25], ["La", "8d", 0.25, 0.25, 0], ["Ga", "4c", 0, 0.8813, 0.25], ["Bi", "4c", 0, 0.6111, 0.25], ["O", "4c", 0, 0.2911, 0.25]], "relaxed_in": "r²SCAN+rVV10", "starting_structure": "a calculated one from the Alexandria database"}, "ground_state": {"method": "r²SCAN+rVV10", "program": "our DFT code", "energy_above_hull_meV_per_atom": 71, "magnetic_order": "ferromagnetic", "kind_of_order_is_decided_in_this_method": false}, "notes_on_the_results": {"notes": ["Within 1.5 eV of the Fermi level the density of states, per eV and atom and averaged over about 0.1 eV, is highest (2.44) at the upper end of that range. Within 1.5 eV of the Fermi level it is lowest (0.57) at −0.15 eV.", "The remaining notes are on the crystal's structure and ground state.", "The magnetic order is undecided, since the lowest states are too close to rank with confidence."]}, "run_times": {"this_property": ["Our DFT code, r²SCAN+rVV10 single point with density of states (14 atoms, 6×6×6 k-mesh, 1,210-point k-mesh for the density of states, spin-polarised): 2.2 min on 16 vCPUs (AMD EPYC)."]}}